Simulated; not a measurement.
{"formula": "GaAsO4", "space_group": "C222_1", "property": "surface energy and band edges", "of": {"face": "(0 1 1)", "termination": "half a plane of O, with O at 0.31 Å beneath it as cut"}, "method": {"name": "r²SCAN on a slab, with HSE06 for the band edges that are marked so", "program": "dft", "known_error": "In our tests on ten faces, ionisation energies were on average 0.4 eV off in HSE06 and 0.8 in r²SCAN, and up to 1.1 and 1.7 too low (MgO), and seven faces' affinities 0.3 and 0.4 eV off on average, and up to 0.9 and 1.2; the surface energy is untested."}, "notes": ["The cut parts groups that share a corner in the crystal, and leaves the bridging O on only one of them. Such a face may bond again in a way that wasn't found, and lie much lower.", "The band edges are the crystal's own, and leave out the face's states in the gap.", "The cut leaves half of one plane on each side, and a face that ends in a whole plane can have very different values.", "The cut breaks 5.7 Ga–O (1.83 Å) bonds per nm², for the two new faces together.", "The slab is bare and stoichiometric. A learned potential (PET-OMat) chose its cut and starting positions, from which r²SCAN relaxed it, with its middle held. A reconstruction may have been missed.", "The remaining notes are on the crystal's structure and ground state.", "A real form can lie above another if it is made at high pressure or temperature. DFT can also misrank two forms, as r²SCAN puts rutile above anatase, and hcp Co above bcc.", "The gap in r²SCAN is typically 20 to 30% too narrow, by our tests."], "caution": "Some of these results are doubtful; see the notes after them.", "values": {"surface_energy_J_per_m2": 0.79, "ionisation_energy_eV": 9.52, "electron_affinity_eV": 5.36, "ionisation_energy_hse06_eV": 10.46, "electron_affinity_hse06_eV": 5.02, "gap_at_face_eV": 2.89, "filled_surface_states_above_valence_top_eV": 1.27, "tensile_surface_stress_averaged_over_directions_N_per_m": 0.5, "outer_atoms_move_out_from_slab_middle_A": {"O": {"least": -0.49, "greatest": -0.06}}}, "structure": {"cell": {"a": 7.045, "b": 7.067, "c": 7.144}, "sites": [["Ga", "4a", 0.1755, 0, 0], ["As", "4b", 0, 0.3291, 0.25], ["O", "8c", 0.0215, 0.2025, 0.0515], ["O", "8c", 0.1922, 0.4671, 0.282]], "relaxed_in": "r²SCAN", "starting_structure": "a calculated one from the Materials Project", "slab": {"atoms": 84, "thickness_A": 17.6, "surface_cell": {"a": 7.05, "b": 10.05, "gamma": 90.0}}}, "ground_state": {"method": "r²SCAN", "program": "dft", "energy_above_hull_meV_per_atom": 13, "magnetic_order": "none"}, "notes_on_the_results": {"notes": ["Relaxing moves O atoms by up to 1.8 Å, so the values are of a face that has rearranged, and may no longer end as it was cut.", "The remaining notes are on the crystal's structure and ground state.", "The crystal lies 13 meV per atom above another structure of this formula, a measured one (COD 1518033) in space group P3_121."]}, "run_times": {"this_property": ["The learned potential PET-OMat, first guess at the structure, which DFT may not use (12 atoms): 10 s on 4 vCPUs (AMD EPYC).", "The learned potential PET-OMat, screening and relaxations of candidate slabs, 3 runs (at most 128 atoms): from 98 s (1 face) to 8.1 min (12 faces) on 16 vCPUs, summing to 12 min.", "r²SCAN relaxation in a fixed cell, 6 runs (cell with vacuum): from 32 s (60 atoms, 6 k-points, 6 steps) to 65 s (72 atoms, 9 k-points, 9 steps) on 16 vCPUs (AMD EPYC), summing to 4.5 min.", "r²SCAN single point, 7 runs (cell with vacuum): from 13 s (36 atoms, 15 k-points) to 32 s (60 atoms, 15 k-points) on 16 vCPUs (AMD EPYC), summing to 2.5 min.", "r²SCAN single point, 5 runs: from 8 s (12 atoms, 75 k-points) to 26 s (48 atoms, 4 k-points, cell with vacuum) on 4 vCPUs (AMD EPYC), summing to 84 s.", "r²SCAN single point with band energies, 3 runs (cell with vacuum): from 61 s (72 atoms, 9 k-points, bands at 16 k-points) to 66 s (84 atoms, 6 k-points, bands at 14 k-points) on 16 vCPUs (AMD EPYC), summing to 3.2 min.", "r²SCAN single point with band energies, 2 runs (12 atoms, bands at 1 k-point): 6 s (32 k-points) and 7 s (45 k-points) on 4 vCPUs (AMD EPYC).", "HSE06 single point with band energies (12 atoms, 32 k-points, bands at 1 k-point): 25 s on 16 vCPUs (Intel Xeon).", "HSE06 single point, 3 runs (cell with vacuum): from 53 s (36 atoms, 6 k-points) to 84 s (60 atoms, 4 k-points) on 16 vCPUs (AMD EPYC), summing to 3.2 min.", "Together these used 7.0 vCPU-hours.", "These runs were for 3 cuts of its faces together."]}}